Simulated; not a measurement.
{"formula": "Au", "space_group": "Fm-3m", "property": "Bader charges", "method": {"name": "r²SCAN, with Bader's analysis of the density", "program": "our DFT code", "known_error": "In our tests on over 100 crystals, our DFT code's and VASP's mean charges of an element differed by 0.01 e in the median, and by about 0.3 e at most, in perchlorates, where our DFT code's match a calculation with all the electrons."}, "notes": ["A Bader charge is not an oxidation state: in a salt it's usually smaller, and in an alloy it also counts how the atoms share the space.", "Our own script averages the atoms' charges, and gives any maximum of the density on a bond between two like atoms of a non-metal or metalloid to those atoms.", "Electrons between the atoms, as in an electride, count as an atom's unless the density has a maximum there.", "The values leave out spin–orbit coupling."], "values": {"mean_charges_e": {"Au": 0.0}, "mean_basin_volumes_Å3": {"Au": 17.5}}, "structure": {"cell": {"a": 4.124}, "sites": [["Au", "4a", 0, 0, 0]], "relaxed_in": "r²SCAN", "starting_structure": "a measured one from the Crystallography Open Database"}, "ground_state": {"method": "r²SCAN", "program": "our DFT code", "energy_above_hull_meV_per_atom": 0, "magnetic_order": "none"}, "run_times": {"this_property": ["Our DFT code, r²SCAN single point with Bader charges (1 atom, 23×23×23 k-mesh): 2 s on 4 vCPUs (AMD EPYC)."]}}